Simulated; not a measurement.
{"formula": "Mg2(BO3)F", "space_group": "Pnma", "property": "point defect", "of": {"defect": "O vacancy", "site": ["O", "4c", 0.0285, 0.25, 0.8571]}, "method": {"name": "r²SCAN supercell at one k-point, searched from several starting structures in PBEsol, corrected for its size, and set against HSE06's band edges", "program": "VASP 6.6.1, with our DFT code for the band edges and the permittivity, and pydefect 0.10.1 for the correction", "known_error": "Seven anion vacancies' levels were 0.6 eV from measured ones on average; formation energies were 0.5 eV off for Schottky and Frenkel pairs, nearly all in halides, and a like calculation of neutral oxygen vacancies was 0.8 eV off."}, "notes": ["The remaining notes are on the crystal's structure and ground state.", "The gap in r²SCAN is typically 20 to 30% too narrow, by our tests."], "caution": "Some of these results are doubtful; see the notes after them.", "structure": {"cell": {"a": 9.328, "b": 3.091, "c": 9.41}, "sites": [["Mg", "4c", 0.1017, 0.25, 0.1813], ["Mg", "4c", 0.1345, 0.25, 0.57], ["B", "4c", 0.173, 0.25, 0.87], ["O", "4c", 0.0285, 0.25, 0.8571], ["O", "4c", 0.2387, 0.25, 0.0025], ["O", "4c", 0.2569, 0.25, 0.7483], ["F", "4c", 0.0081, 0.25, 0.39]], "relaxed_in": "r²SCAN", "starting_structure": "a measured one from the Crystallography Open Database"}, "values": {"host_band_gap_eV": 6.54, "stable_charges": [2, 1, 0, -1, -2], "further_charges_may_be_stable": true, "transition_levels": [{"charges": "+2/+1", "above_valence_band_eV": 2.79, "below_conduction_band_eV": 3.75}, {"charges": "+1/0", "above_valence_band_eV": 3.4, "below_conduction_band_eV": 3.14}, {"charges": "0/-1", "above_valence_band_eV": 6.25, "below_conduction_band_eV": 0.29}, {"charges": "-1/-2", "above_valence_band_eV": 6.3, "below_conduction_band_eV": 0.24}], "formation_energy_with_fermi_level_at_valence_band_top_eV": {"+2": -4.09, "+1": -1.3, "0": 2.1, "-1": 8.35, "-2": 14.65}, "formation_energy_with_fermi_level_in_mid_gap_eV": 1.97, "growth_for_these_energies": {"favours_the_defect": "most", "chemical_potentials_from_elements_at_0_K_eV": {"O": -4.58}, "in_equilibrium_with": ["solid Mg₃(BO₃)F₃ from the Materials Project", "solid Mg₅(BO₃)₃F from the Materials Project", "solid B₆O from the Materials Project", "solid MgO from the Materials Project"]}, "opposite_growth": {"chemical_potentials_from_elements_at_0_K_eV": {"O": -1.1}, "in_equilibrium_with": ["O₂ gas at 1000 K and 1 bar"], "adds_to_formation_energy_eV": 3.48}, "unpaired_electrons": {"+2": 0, "+1": 1, "0": 0, "-1": 1, "-2": 0}, "capture_of_a_carrier": {"charge_before": 0, "captures": "hole", "zero_phonon_line_eV": 3.4, "relaxation_energy_eV": 1.74, "mean_phonon_energy_meV": 89, "huang_rhys_factor": 19.4, "classical_barrier_to_nonradiative_capture_eV": 0.4, "emission_peak_if_radiative_eV": 1.67, "emission_width_at_300_K_eV": 0.96}}, "ground_state": {"method": "r²SCAN", "program": "our DFT code", "energy_above_hull_meV_per_atom": 4, "magnetic_order": "none"}, "notes_on_the_results": {"notes": ["Charges from +2 to −2 were calculated, in a supercell of 112 atoms whose images lie 11.2 Å apart. There, at one mean-value k-point, away from Γ, VASP relaxed eleven defect structures with PBEsol, and then, with r²SCAN, the best at each charge that the defect held. A relaxation stops, often at its first step in the second functional, once it is predicted to gain under 4 meV more in the first or 8 meV in the second, and that gain is counted. One that runs out of steps may have up to 50 meV left. The size correction (after Kumagai and Oba) uses a static permittivity of 5.9 to 9.1 by axis. Of three sites it is on the one that is lowest at a charge of +2, by 0.05 and 0.47 eV in PBEsol. Its other charges were started only there, and on another site its levels may differ.", "Aligned by the mean electrostatic potential, HSE06's valence-band top lies 0.91 eV below r²SCAN's, and its conduction-band bottom 0.25 eV above r²SCAN's, whose gap is 5.38 eV with the supercell's settings. Unless it is said below, a deep level stays put while those edges move, so its depth changes by that edge's shift.", "At a charge of +2, its nearest B (at first 1.35 Å away) moves about 0.6 Å outwards. At a charge of +1, with one unpaired electron and 52% of the atoms' spin on one B, its nearest B (at first 1.35 Å away) moves about 0.05 Å outwards. At a charge of 0, its nearest B (at first 1.35 Å away) moves about 0.2 Å inwards. At a charge of −1, with one unpaired electron and 74% of the atoms' spin on two B, two O and two Mg, its nearest B (at first 1.35 Å away) moves about 0.25 Å outwards. At a charge of −2, its nearest B (at first 1.35 Å away) moves about 0.15 Å outwards.", "These energies put the crystal 4 meV per atom above its competing phases of other formulas, which is within the functional's error, so it is taken as level with them, which narrows the chemical potentials' range or fixes them.", "At a charge of 0 the defect can capture a hole from the valence-band top, which frees 3.40 eV. The atoms then move, by 2.1 amu^½ Å in mass-weighted distance, and give 1.74 eV to phonons, so the emission peaks at 1.67 eV. Of that relaxation, 0.49 eV is the correction for the cell's size, mostly for the ions' polarisation beyond it. The motion and its forces are only those within the cell. By the forces that set off that motion, the phonons' mean energy is 89 meV, and so the Huang–Rhys factor is 19. That makes the band 0.93 eV wide at half its height in the cold, and 0.96 eV at 300 K. The two states' parabolas cross 0.40 eV up, which is the classical barrier to capture without light. Any error in HSE06's gap passes into these energies. Stiff modes rule the phonons' mean energy, so the Huang–Rhys factor is a lower bound. The hole is taken from its band's edge, though by this method it first traps itself in this crystal, by 1.24 eV, which would lower the zero-phonon line by as much. In our tests in GaN, this method's emission peaks were 0.15 to 0.9 eV too low.", "That near the conduction-band bottom, and at so high a charge, (−1/−2) may not lie in the gap at all, given the error of the correction for the cell's size.", "With the Fermi level at the valence-band top, F on O's site and a distant vacancy of F together cost 0.6 eV less, so there this vacancy may turn into such a pair.", "F₂ and O₂ are taken as no richer than at 1000 K and 1 bar, and all else is at 0 K. With the Fermi level less than 2.04 eV above the valence-band top its energy is below zero, so it would form until it had pushed the Fermi level back.", "The level (−1/−2) lies inside r²SCAN's own conduction band, and would leave the gap if it moved with that edge to HSE06's. By this method, the last electron at a charge of −1 and −2 is bound hardly more deeply, if at all, than one that traps itself in the perfect crystal, which gains perhaps 0.83 eV with its self-interaction avoided. So it may belong or pass to the host, and those charges may not be stable. The charge −1 is stable by only 0.02 eV, which is within this method's error, so it may not be stable at all. HSE06 often makes so wide a gap too narrow, by a few tenths of an eV or, in the widest, by over 2 eV, so levels may lie further from one edge or both than is given, and one just inside the true gap may be missed. The edges' error also passes into the formation energies of charged states, and of those with a shallow or localised carrier."]}, "run_times": {"this_property": ["Our DFT code, r²SCAN single point (28 atoms, 32 k-points): 9 s on 4 vCPUs (AMD EPYC).", "Our DFT code, HSE06 single point with band energies (28 atoms, 24 k-points, bands at 2 k-points): 66 s on 16 vCPUs (AMD EPYC).", "Our DFT code, r²SCAN single point with band energies (28 atoms, 108 k-points, bands at 4 k-points): 21 s on 4 vCPUs (AMD EPYC).", "Our DFT code, r²SCAN DFPT Γ-point phonons, permittivity and Born charges with their ground state (28 atoms, 32 k-points, further k-points of its own for the field's response): 67 s on 16 vCPUs (AMD EPYC).", "pydefect, finite-size charge corrections, 16 runs: 2 to 3 s each on 4 vCPUs (AMD EPYC), summing to 42 s.", "Its runs, timed or not, include those on the perfect crystal, and any on an element, but not those behind its hull of competing phases."]}}